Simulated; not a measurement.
{"formula": "Mn3Pd5", "space_group": "Cmmm", "property": "thermal expansion", "method": {"name": "the quasi-harmonic approximation to first order (Grüneisen's relation), by finite displacements in r²SCAN", "program": "The DFT code for the forces and stresses, with our own scripts for the phonons and their sums", "known_error": "In our test of r²SCAN on 24 metals, mostly elements, the mean coefficient near 300 K was typically 10% from the measured one, and nine in ten were within 27%, while along an axis r²SCAN and PBEsol differed by up to 7 × 10⁻⁶/K in seven metals, and by 17 in a layered one."}, "notes": ["The phonons are frozen waves at 4 special wavevectors, in supercells of up to 32 atoms, with the crystal pulled and pushed by up to 0.8%.", "The modes and the stiffness are kept as at 0 K, so above 300 K a real crystal's coefficient usually rises further than these do.", "The full quasi-harmonic approximation, which lets the crystal soften as it swells, is no surer than the first order. Here the full approximation takes each frequency as a straight line in the strain. In our test on seven cubic crystals, a fifth to a third of its rise over the first-order value came from that simplification.", "In our test, a finer set of wavevectors typically moved the Grüneisen parameter of a group of modes by under 0.1, but by up to 0.4, and its mean frequency by up to 6%.", "The listed modes are at the volume of 0 K, and their Grüneisen parameters are for pressure from all sides. A single mode's is less sure than a group's, above all at a low frequency.", "In a metal the axes are much less sure than their mean.", "Left out are defects, melting and other changes of phase, and any anharmonicity beyond the modes' shift with strain.", "The spins are held in their order of 0 K at every temperature, so the change of volume as that order is lost, as in Invar, is left out too, as is their heat capacity.", "Heat's excitation of an ion's low-lying d or f levels isn't calculated, so where such levels are unequally filled the axes can be far off.", "In our test of r²SCAN on magnetic metals, the mean coefficient was 1% too high for Fe, 18% too high for Co, 19% too low for Ni (against values from memory), and 2.4 times the measured one for Cr, which is near its Néel point.", "A mean coefficient is over the directions, and at one temperature unless a range is named. The bulk moduli are Reuss's bound. Those at 0 and 300 K are the static lattice's at those temperatures' volumes, so they have only the softening that comes from swelling. The modes are grouped by frequency, and their Grüneisen parameters are weighted by heat capacity. Those, the thermal pressures and any compliances are at the volume of 0 K with zero-point motion, and the mean coefficient is the thermal pressure over three times the modulus there.", "Wavevectors q are in the reciprocal axes of the conventional cell.", "The remaining notes are on the crystal's structure and ground state.", "r²SCAN can give a metal moments that are too large, or that the real one lacks, and can choose the wrong order.", "r²SCAN's large moments on Mn made several metals' volumes over 5% too large in our tests."], "caution": "Some of these results are doubtful; see the notes after them.", "values": {"mean_linear_expansion_at_300_K_1e-6_per_K": 13.1, "expansion_by_axis_at_300_K_1e-6_per_K": {"a": 4.1, "b": 18.9, "c": 16.3}, "thermal_pressure_by_axis_at_300_K_MPa_per_K": {"a": 5.4, "b": 6.0, "c": 5.7}, "compliances_at_0_K_per_TPa": {"S11": 12.1, "S22": 9.4, "S33": 9.25, "S12": -5.41, "S13": -5.1, "S23": -1.41}, "mean_linear_expansion_by_temperature_1e-6_per_K": {"100 K": 9.3, "200 K": 12.4, "300 K": 13.1, "400 K": 13.4, "500 K": 13.5, "700 K": 13.6, "1000 K": null, "1300 K": null}, "mean_linear_expansion_from_300_to_1000_K_1e-6_per_K": null, "fully_quasi_harmonic_expansion_at_300_K_1e-6_per_K": 14.3, "mean_gruneisen_parameter_at_300_K": 2.14, "mean_frequency_by_third_of_the_modes_cm-1": {"lowest": 98, "middle": 149, "highest": 202}, "gruneisen_parameter_by_third_of_the_modes": {"lowest": 2.0, "middle": 2.2, "highest": 2.2}, "part_of_mean_expansion_by_third_of_the_modes_1e-6_per_K": {"lowest": 4.2, "middle": 4.5, "highest": 4.4}, "thermal_pressure_at_300_K_MPa_per_K": 5.7, "zero_point_swelling_percent_of_volume": 0.45, "volume_at_300_K_Å3_per_atom": 15.03, "density_at_300_K_g_per_cm3": 9.63, "static_bulk_modulus_GPa": 148, "bulk_modulus_at_0_K_GPa": 146, "bulk_modulus_at_300_K_GPa": 140, "heat_capacity_at_constant_pressure_at_300_K_J_per_K_mol_atoms": 24.7, "specific_heat_at_300_K_J_per_g_K": 0.283, "electrons_part_of_heat_capacity_J_per_K_mol_atoms": 0.2, "calculated_wavevectors": [{"at": "q = (1/2, 0, 0)", "percent_of_zone": 25.0, "modes_as_cm-1_and_gruneisen_parameter": [[63, 2.0], [64, 1.9], [92, 1.9], [93, 2.1], [97, 2.1], [113, 2.3], [121, 2.4], [125, 2.2], [130, 2.2], [138, 2.1], [141, 2.4], [148, 2.1], [158, 2.4], [161, 2.2], [173, 2.23], [179, 2.18], [185, 2.19], [186, 2.24], [190, 2.19], [193, 2.43], [203, 2.3], [208, 2.29], [216, 2.0], [217, 2.12]]}, {"at": "q = (0, 1/2, 0)", "percent_of_zone": 25.0, "modes_as_cm-1_and_gruneisen_parameter": [[56, 2.2], [61, 2.0], [89, 2.3], [98, 1.8], [100, 2.0], [113, 2.3], [118, 2.0], [127, 2.2], [131, 2.2], [134, 2.5], [139, 2.4], [144, 2.2], [165, 2.6], [168, 2.0], [172, 2.34], [174, 2.21], [178, 2.01], [188, 2.19], [194, 2.19], [196, 2.37], [203, 2.35], [207, 2.25], [215, 2.14], [218, 1.99]]}, {"at": "q = (1/2, 0, 1/2)", "percent_of_zone": 25.0, "modes_as_cm-1_and_gruneisen_parameter": [[89, 1.6], [89, 2.0], [95, 1.9], [102, 1.9], [103, 2.0], [107, 1.8], [116, 2.1], [120, 2.5], [121, 2.0], [129, 2.6], [132, 2.2], [134, 2.4], [134, 2.0], [140, 2.0], [183, 2.16], [184, 2.12], [184, 2.2], [187, 2.28], [194, 2.4], [199, 2.35], [207, 2.51], [213, 2.25], [223, 1.95], [223, 2.3]]}, {"at": "q = (0, 1/2, 1/2)", "percent_of_zone": 25.0, "modes_as_cm-1_and_gruneisen_parameter": [[77, 1.4], [91, 1.6], [95, 1.9], [102, 2.2], [103, 1.9], [103, 2.0], [117, 2.5], [117, 2.5], [122, 2.2], [123, 2.2], [126, 2.2], [137, 1.9], [150, 2.0], [157, 2.3], [171, 2.07], [179, 2.43], [187, 2.22], [188, 2.26], [195, 2.27], [201, 2.06], [207, 2.58], [211, 2.29], [223, 1.94], [225, 2.32]]}]}, "structure": {"cell": {"a": 7.447, "b": 7.966, "c": 4.001}, "sites": [["Mn", "2a", 0, 0, 0], ["Mn", "4j", 0, 0.2669, 0.5], ["Pd", "2b", 0.5, 0, 0], ["Pd", "4e", 0.25, 0.25, 0], ["Pd", "4h", 0.2323, 0, 0.5]], "relaxed_in": "r²SCAN", "starting_structure": "a calculated one from the Materials Project"}, "ground_state": {"method": "r²SCAN", "program": "dft", "energy_above_hull_meV_per_atom": 2, "magnetic_order": "ferrimagnetic"}, "notes_on_the_results": {"notes": ["The wavevectors were chosen by the learned potential PET-OMat, which gives 15.0 × 10⁻⁶/K for the mean coefficient at 300 K, on a structure that the potential relaxed and DFT didn't. In our tests such a set typically missed a denser one's mean coefficient by 1%, and one time in ten by 4%, and an axis by three times as much.", "By 1000 K its length along an axis has changed by over 1.7%, beyond which this first-order theory isn't trusted. At face value, and if the crystal stays solid, its mean coefficients in 10⁻⁶/K are 13.6 at 1000 K, 13.6 at 1300 K and an average of 13.5 from 300 to 1000 K, none of which is counted as a result.", "No mode at these wavevectors has a negative Grüneisen parameter.", "In DFT the crystal has no imaginary mode at the wavevectors that were calculated for these numbers, near the volume that zero-point motion gives it. The electrons are smeared by 0.25 eV, which can hide an instability that comes from states near the Fermi level. The crystal is stable throughout the zone in the learned potential PET-OMat, on a structure that the potential relaxed and DFT didn't.", "A separate calculation of its harmonic spectrum, by frozen waves, found no imaginary mode at its own wavevectors."]}, "run_times": {"this_property": ["The learned potential PET-OMat, relaxation, and quasi-harmonic phonons in supercells (8-atom unit cell): 74 s on 4 vCPUs (AMD EPYC).", "r²SCAN single point, 116 runs (spin-polarised): from 17 s (8 atoms, 800 k-points) to 2.6 min (32 atoms, 64 k-points) on 16 vCPUs, summing to 3.1 h.", "Together these used 50 vCPU-hours."]}}